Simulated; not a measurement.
{"step": "Mo(NH3)I2* → Mo(NH2)(HI)I*", "face": "β-Mo₂N(001)", "about": "Part of a network of reactions for the thermal atomic layer deposition of Mo2N on itself. The slab was cut from the crystal at rev-vdW-DF2's lattice (a = 4.244, c = 7.987 Å), and is 10.3 Å thick, with its lowest 67% of atoms held and Mo and N outermost. In rev-vdW-DF2 it had the lowest surface energy of 12 endings with the film's own formula, of 8 low-index faces that aren't polar, each in its smallest cell. In rev-vdW-DF2's tests of this slab with Cl, CO and an adatom, a finer k-mesh than the energies' moved an energy of adsorption by up to 0.03 eV (1.3%), a wider cell (where the site was the same) by 0.01 eV (0.4%), and more held layers by 0.01 eV (0.6%), where the percentages are of those energies' mean size. In rev-vdW-DF2 3.5% of the bulk crystal's phonon modes are imaginary, down to 125i cm⁻¹, so it may distort, though this slab didn't. By that functional's static energies this ending would take up more N wherever the film is stable, so a lone fragment here binds to a face that would probably be partly covered. Vibrations are taken on a rigid slab, so by the reduced mass the stretch of a bond to one of its N, other than H's, can be a quarter or more too low. The film is taken to be this form of the crystal, though it may grow in another, or be amorphous.", "method": "Plane-wave PAW DFT in our DFT code. rev-vdW-DF2 made the structures and vibrations, from starts that learned potentials proposed, and r²SCAN+rVV10, optB88-vdW and RPBE are single points on those structures. optB88-vdW is close kin to rev-vdW-DF2, so their agreement shows little, and RPBE has no dispersion, so it binds large fragments too weakly. A star marks what is adsorbed. Each fragment is alone in its cell on a clean face, where a film that grows is crowded and rough. Energies are electronic, with no zero-point energy unless they say so. The slab is Mo72N36, with its lowest 72 atoms held, in a cell of 1.08 nm² by 27.5 Å, with a dipole correction. Its k-mesh is 2×2 shifted for structures and 3×3 shifted for energies, which are extrapolated from a Gaussian smearing of 0.2 eV. Each energy had a search for lower electronic states. rev-vdW-DF2's also tested for a magnet, and the other methods have spin only where it found one. Wavenumbers are with the slab held still, so by the reduced mass the stretch of a bond to one of its atoms is too low, by up to about half where that atom is much the lighter. Reactants and products are each at their lowest found, and apart, from runs that aren't among those timed here. Atoms count as bonded within 1.22 times the sum of their covalent radii plus 0.1 Å, and hollows of different stacking aren't told apart.", "search": "The learned potential PET-MAD began 36 scans and 80 guesses with the bonds half made, and refined the lowest. Another learned potential climbed from 32 copies of the lowest tops. A second search began from a low pose of Mo(NH3)I2* that DFT had relaxed. DFT tried 4 of the lowest paths, and a lower one may exist. Moves between sites and conformers are taken to be faster than the step. One calculator jumped between all these structures, which is the likely cause of any warning on its trajectory's energy.", "known_errors": ["Against 15 barriers of small molecules on Ru, Rh, Ir and NiAl, derived from measurements (three are those of functionals that match molecular beams, one of them RPBE), the mean absolute error was 0.41 eV (46% of the mean size) in rev-vdW-DF2, 0.50 (55%) in r²SCAN+rVV10, 0.35 (39%) in optB88-vdW and 0.16 (18%) in RPBE. On average rev-vdW-DF2 put the 7 from the gas 0.56 eV (77%) too low, the 5 splittings on the surface 0.29 eV (31%) too low and the 3 recombinations 0.28 eV (22%) too high. In rev-vdW-DF2, 29 differences between them of over 0.2 eV (0.87 on average) were 58% off, and 86% had the right sign. So rev-vdW-DF2 missed our pass mark (0.2 eV and 25%, with differences under 50% off and 85% right in sign). RPBE met it. Trends between faces are barely tested. No measured case had a halogen, a precursor or a large ligand, or was on Mo or a silicide.", "In all 26 whole reactions that were checked against tabulated enthalpies (of metal halides, carbonyls and RuO₄), all four methods put the way from the gaseous precursor to the film too far uphill, by a mean 1.6 to 1.9 eV a molecule (47% to 57% of the mean size). Their spread doesn't show this error, and how it's shared among the steps is unknown.", "A random 162 steps were searched again on PET-MAD alone, about three times as hard and from another seed. In rev-vdW-DF2 its top was over 0.1 eV lower (about 14% of a typical barrier) in 24, and that much higher in 11. Only 10 of the lower ones were converged saddles that lead to the products, and those were at most 0.5 eV lower.", "As a test of the program alone, VASP made r²SCAN+rVV10 single points on the same structures for 1099 steps of smaller fragments without spin. Its barriers differed from our DFT code's by a mean 0.004 eV (0.6% of their mean size), and by at most 0.03."], "outcome": "On the lowest proposed path DFT couldn't converge this step's saddle, so the barrier is only an estimate, which may be too high or too low. The top is no stationary point: DFT relaxed it with its reacting coordinates held where PET-MAD's path was highest, and with springs on any other bond within the adsorbate that was about to part. ", "reaction_energy_eV": {"rev-vdW-DF2": 1.24, "r²SCAN+rVV10": 1.41, "optB88-vdW": 1.2, "RPBE": 1.17, "range": "0.24 eV, 19% of their mean size (0.21 eV without RPBE)", "signs": "agree"}, "in_rev-vdW-DF2": {"apart": {"Mo(NH3)I2*": "Mo to 3 Mo and 1 N; I to 1 Mo; I to 2 Mo", "Mo(NH2)(HI)I*": "Mo to 4 Mo; I to 1 Mo; N to 1 Mo"}, "at_the_top": {"bonds_to_the_slab_Å": {"Mo1–N(s)": [2.1], "Mo1–Mo(s)": [2.26, 2.91, 3.09], "I2–Mo(s)": [2.85, 2.97], "I3–Mo(s)": [3.07, 3.39]}, "own_bonds_Å": {"Mo1–I2": 3.27, "Mo1–I3": 2.84, "Mo1–N4": 2.04, "N4–H5": 1.02, "N4–H6": 1.02, "I3–H7": 1.72}, "bader_charge_e": -0.22, "bader_charges_e": {"Mo1": 0.79, "I2": -0.44, "I3": -0.04, "N4": -1.15, "H5": 0.34, "H6": 0.35, "H7": -0.06}, "work_function_eV": {"clean": 4.15, "with_it": 3.88}, "d_band_centre_of_the_bonded_atoms_when_clean_eV": -0.3, "largest_move_of_a_slab_atom_Å": 0.25, "wavenumbers_cm-1": "497i 17i 25 48 55 63 74 109 109 164 174 212 271 386 442 533 566 1480 1559 3384 3476", "structure_Å": "Mo1 0.00 0.00 1.59; I2 3.18 -0.59 2.04; I3 -2.70 -0.35 2.39; N4 -0.03 1.10 3.31; H5 0.47 0.84 4.17; H6 -0.19 2.11 3.31; H7 -2.16 0.63 3.70; Mo(s) -0.75 1.00 -0.29; N(s) 0.85 -0.72 -0.19; Mo(s) 2.33 0.91 -0.22; Mo(s) -0.82 -2.12 -0.22; Mo(s) 2.34 -2.11 -0.38; Mo(s) -3.74 -2.09 -0.33; Mo(s) -3.70 0.86 -0.25"}}, "run_times": ["a search for a fragment's poses with the learned potential PET-MAD (115 atoms): 729 s on 16 vCPUs (Intel Xeon).", "a search for a step's saddles with the learned potential PET-MAD, 2 runs (115 atoms): 5,575 to 5,997 s each on 16 vCPUs (Intel Xeon).", "rev-vdW-DF2 search for a saddle and its ends in our DFT code, with the learned potential PET-MAD choosing the steps, 2 runs (115 atoms): 7,066 to 8,561 s each on 16 vCPUs (Intel Xeon).", "rev-vdW-DF2 relaxation of a slab in our DFT code (108 atoms): 56 s on 16 vCPUs (AMD EPYC).", "rev-vdW-DF2 single point on a slab in our DFT code, with a search for lower electronic states, 3 runs (108 to 115 atoms): 31 to 1,487 s each on 16 vCPUs (AMD EPYC, Intel Xeon).", "r²SCAN+rVV10 single point on a slab in our DFT code, with a search for lower electronic states, 2 runs (108 to 115 atoms): 227 to 290 s each on 16 vCPUs (AMD EPYC, Intel Xeon).", "optB88-vdW single point on a slab in our DFT code, with a search for lower electronic states, 2 runs (108 to 115 atoms): 95 to 170 s each on 16 vCPUs (Intel Xeon).", "RPBE single point on a slab in our DFT code, with a search for lower electronic states, 2 runs (108 to 115 atoms): 90 to 122 s each on 16 vCPUs (Intel Xeon).", "searches for saddles and their ends with a learned potential, and not DFT (115 atoms): 21 s on one shared H100.", "rev-vdW-DF2 force constants of an adsorbate by finite differences in our DFT code, 2 runs (115 atoms): 1,000 to 1,174 s each on 16 vCPUs (Intel Xeon)."]}